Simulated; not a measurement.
{"film": "amorphous In–Ga–Zn oxide (In:Ga:Zn = 2:1:3)", "defect": "one F in place of an O", "series": "F atoms in place of O in amorphous In–Ga–Zn oxide (In:Ga:Zn = 2:1:3), from site to site", "method": "Plane-wave PAW DFT in our DFT code, at the one k-point (¼, ¼, ¼) and at the film's own fixed lattice. r²SCAN found the structures, with the middle of a smooth cutoff at 330 eV in the searches and then at 540 eV. HSE06, DD-PBE0 and HISS are single points at those structures, at 510 eV. DD-PBE0 has 1/ε∞ = 0.26 of exact exchange, by the film's calculated ε∞, and HISS is a double range-separated hybrid. An even number of electrons was relaxed without spin, and then tested for a lower magnetic state in r²SCAN, but not in the hybrids. \"HSE06, relaxed\" is no single point, but has each structure converged again in HSE06. At each charge DFT relaxed starting structures about the site. Where a first round of those gave a form of the wanted sort, with an even number of electrons, a learned potential proposed more. The lowest form of that sort was taken, which needn't be the lowest in the cell. Where hops were searched, it then settled, step by step, into any lower minimum that it reaches with its charge kept, either over less than 0.2 eV or, if that minimum is no hop away, by a way no higher than its lowest hop. The film wasn't annealed about it. At +1 it's the ion F⁻ at the chosen O's site, or within 2.5 Å of it. At −1, r²SCAN searched for a form that traps two further electrons on metals, of which one lies within 4.2 Å of that site or of the ion. Where there is none, or the level (+1/−1) lies over the conduction edge, it's a shallow donor as far as this search shows, and any such trap is at most metastable. Its starts had the ion at or beside its site, so that form and level are for an ion that has had no time to diffuse away. Parting into a neutral vacancy and a distant ion is often lower, and is estimated apart, where both were calculated. That adds the vacancy's formation energy to that of the added ion that is its cell's lowest in r²SCAN, with no interaction or barrier. Charge 0 wasn't searched, since all three traps of one electron that we tested gave it to the band in a larger cell. A formation energy has the Fermi level at the same method's conduction edge, counts F from ½F₂ and O from ½O₂ at rest, and has Kumagai and Oba's correction for a charge's images. A level (q/q′) is the Fermi level at which those charges' lowest forms tie. Unless they say otherwise, levels are counted from the same method's conduction edge in the perfect cell, with its atoms at rest, so a positive one is in the band. The valence edge is that cell's highest filled level, and a level under it means that the holes would rather be in the band. Two charges' forms may lie at different places, and what is calculated from both then includes the energy of that move. The edges are from a 2×2×2 mesh through Γ. Electrons that spread over more than a quarter of the atoms are the band's, and give no value. Atoms' charges and spins, lengths and harmonic wavenumbers are r²SCAN's, the last with all but the defect's own atoms held. A free energy adds the ideal gases, those atoms' modes and an O₂'s spin states, less the chosen O's three modes for each O of the film that those atoms include or replace, and no other change in the film's vibrations or edges. To see whether the glass itself had relaxed, each of r²SCAN's forms was undone and relaxed, which can miss a gain. A form one hop away wasn't, and may include one. It's the end of a hop that was recorded, and others may end lower. In, Ga and Zn count as bonded to O, F or N within 2.65, 2.35 and 2.5 Å, and to Cl within 0.35 more. Two anions are bonded within 2.1 Å, or 2.3 with Cl. A metal's count of O leaves out an added O₂. Its bond to O is broken or made if it passes that length by 0.15 Å on both sides. Coordinates are in Å from the middle of the defect's anions, or from the O that has most of a lone hole, as are a form's distances to the chosen site and to other forms. The film's change leaves out any atom that is added or taken out, with its bonds.", "film's_making": "The film is modelled by 7 cubic, periodic and stoichiometric cells of 162 atoms, with no surface and no hydrogen of their own. A learned potential cooled each from a melt, at 10 K/ps from 1,900 to 700 K, at no pressure. 3 more of this film's cells were dropped for beginning to crystallise. r²SCAN relaxed the cells to zero pressure, though a cube keeps a shear stress of about 1 GPa, and aged them: it put a vacancy (neutral, and +2) or a proton at each O, or a hydride beside each metal atom, relaxed, undid that and relaxed again, and kept any form that was over 0.04 eV lower with no O–O or metal–metal bond. A wider search can still find lower ones. A sputtered or ALD film isn't made so, and its structure may differ.", "known_errors": "At 30 sites of ten such defects in three compositions, r²SCAN's search was repeated with up to twice the starts and other random shakes. Of their 55 forms, 51 kept their energy within 0.05 eV. The other four differed by 0.3 to 0.5 eV (20 to 35% of r²SCAN's mean gap), two each way, so a search can miss a lower form. The two that fell were among the five traps beside F or Cl, so the level (+1/−1) may well be too high, there by 0.15 eV. In cells four times as large, relaxed again in r²SCAN at the lower cutoff and with no new search, 55 formation energies moved by 0.13 eV, and 39 levels by 0.12 (root mean squares; both about 9% of that gap). Those of charged added O, of two holes and of two trapped electrons moved by up to 0.5. At the same structures, 16 r²SCAN levels differed in VASP by 0.04 eV, and 47 formation energies by 0.08 (root mean squares; 3 and 6% of that gap). From each method's conduction edge, 27 two-electron levels of added O, and of N, F or Cl in an O's place, lay on average 0.60 eV higher in r²SCAN than in the RPA with G₀W₀'s edge, and 0.42 higher in HSE06 (20 and 14% of G₀W₀'s gap). DD-PBE0's and HISS's differed from the RPA's by 2 and 4% of it (root mean squares).", "lab_check": "No energy or level of this defect in an amorphous film was compared with a measurement, so those and their trends with composition are unchecked. In crystals, the enthalpies of making ZnF₂ and GaF₃ from their metals' oxides and F₂, with O₂ given off, were compared with measured ones, at 298 K and with r²SCAN's harmonic modes. HSE06's were 2.5% off (0.05 eV for each F; a root mean square), within our bar of 0.2 eV, r²SCAN's and DD-PBE0's 3%, and HISS's 6%. In crystalline In₂O₃ and ZnO, r²SCAN's search found no form that traps further electrons. That agrees with measured films of In₂O₃ and (Mg,Zn)O, in which F is a shallow donor, though most of their F gives no carrier. HSE06's gap of amorphous InGaZnO₄ is 21% under measured ones, and DD-PBE0's and HISS's are 8 to 9% over.", "cell": {"atoms": "In24 Ga12 Zn36 O90", "side_Å": 12.63, "film's_density_g/cm³": 6.06}, "site": "cell 2, site 161 (InGa2Zn), an O that was chosen at random, apart from its cell's others", "that_O_in_the_perfect_film": {"its_metals_(and_how_many_O_each_has)": "Ga at 1.84 Å (4 O), Zn at 2.00 Å (5 O), Ga at 2.15 Å (5 O), In at 2.18 Å (5 O)", "Bader_charge_e": -1.32, "electron's_potential_energy_over_the_mean_at_O_eV": -0.37, "atoms_within_3.5_Å_of_it_xyz": "O 0.00 0.00 0.00; Ga -0.56 -1.66 -0.57; Zn -1.56 1.25 0.04; Ga 1.99 0.09 -0.80; In 0.70 -0.04 2.07; O 2.47 -0.40 0.88; O 1.19 -0.22 -2.45; O -1.19 1.02 2.25; O -1.65 -1.26 -2.04; O -1.04 2.18 -1.82; O 2.15 1.99 -0.76; O -1.75 -2.43 0.65; O 0.77 -2.76 -1.16; In -0.85 0.48 -3.01; O 0.69 -2.09 2.42; O -3.32 0.11 -0.05"}, "cell's_gap_eV": {"r²SCAN": 1.14, "HSE06": 2.24, "DD-PBE0": 3.03, "HISS": 3.15, "HSE06, relaxed": 2.3}, "calculated_static_permittivity_in_the_correction": 14.4, "charges": [{"charge": "+1", "starting_structures": "26", "it_is": "a fluoride ion", "its_anions": [{"atom": "F", "its_metals_(and_how_many_O_each_has)": "Ga at 1.87 Å (3 O), Zn at 2.15 Å (4 O), In at 2.49 Å (5 O)", "Bader_charge_e": -0.8}], "from_the_chosen_site_Å": 0.2, "film's_change": {"furthest_move": "O by 0.66 Å", "move_over_0.5_Å": "1 O", "bonds_broken": "1 Ga–O", "bonds_made": "1 In–O and 1 Zn–O"}, "atoms_within_3.5_Å_xyz": "F 0.00 0.00 0.00; Ga -0.53 -1.66 -0.69; Zn -1.55 1.49 0.04; Ga 2.21 0.25 -0.88; In 0.86 0.08 2.34; O -1.05 1.18 2.06; O 2.47 -0.17 0.85; O 1.21 -0.05 -2.42; O -1.56 -1.09 -2.11; O -1.70 -2.34 0.56; O -0.93 2.24 -1.75; O 0.90 -2.61 -1.24; O 0.76 -2.01 2.20; O 2.24 2.16 -0.80; O -3.23 0.27 -0.09; In -0.79 0.66 -3.12", "its_own_atoms'_wavenumbers_cm⁻¹": [446, 278, 239], "formation_energy_eV": {"r²SCAN": -0.86, "HSE06": -0.63, "DD-PBE0": -0.3, "HISS": -0.29, "HSE06, relaxed": -0.59}, "of_which_the_images'_correction_in_r²SCAN_eV": 0.1, "to_add_for_a_free_energy_eV": {"against": "1 bar of F₂ and 0.2 bar of O₂", "100 °C": -0.06, "250 °C": -0.09, "400 °C": -0.12}}, {"charge": "−1", "starting_structures": "46, of which 35 shared their charge with a band, or had no bond to hold it and 1 trapped their charge on other atoms", "it_is": "a fluoride ion, with two electrons trapped near it", "its_anions": [{"atom": "F", "its_metals_(and_how_many_O_each_has)": "Ga at 1.88 Å (4 O), Zn at 2.12 Å (4 O)", "Bader_charge_e": -0.8}], "trapped_electrons": {"of_the_highest_filled_level": "In with 3 O has 27% (and gains 0.85 e), Zn with 3 O has 13% (and gains 0.25 e)", "closest_of_those_metals": "In–Zn at 2.85 Å, against 3.37 in the perfect film"}, "from_the_chosen_site_Å": 0.33, "film's_change": {"furthest_move": "O by 2.71 Å", "move_over_0.5_Å": "3 O, 2 Zn and 1 In", "bonds_broken": "3 In–O and 3 Zn–O", "bonds_made": "4 In–O, 2 Ga–O and 1 Zn–O"}, "atoms_within_3.5_Å_xyz": "F 0.00 0.00 0.00; Ga -0.36 -1.48 -1.10; Zn -1.52 1.46 -0.10; Ga 2.25 0.09 -1.09; O 0.98 -0.39 -2.36; O -1.37 1.32 1.90; In 1.35 -0.88 2.19; O -1.47 -2.31 0.25; O 2.61 -0.75 0.46; O -0.91 2.19 -1.92; O 2.18 1.97 -1.00; O -1.64 -1.13 -2.41; O -3.21 0.18 -0.34; O 0.76 -2.85 -1.54; O 2.02 1.23 2.45; In -2.96 -1.07 1.33", "its_own_atoms'_wavenumbers_cm⁻¹": [437, 251, 225], "trapped_electrons'_Kohn–Sham_level_from_the_conduction_edge_eV": {"r²SCAN": -0.48, "HSE06": -1.11, "DD-PBE0": -1.84, "HISS": -1.64, "HSE06, relaxed": -1.16}, "formation_energy_eV": {"r²SCAN": 0.52, "HSE06": 0.41, "DD-PBE0": 0.08, "HISS": 0.3, "HSE06, relaxed": 0.36}, "of_which_the_images'_correction_in_r²SCAN_eV": 0.08, "to_add_for_a_free_energy_eV": {"against": "1 bar of F₂ and 0.2 bar of O₂"}}], "between_the_charges'_forms_in_r²SCAN_Å": {"+1 and −1": 0.3}, "levels_from_the_conduction_edge_eV": {"(+1/−1)": {"r²SCAN": 0.69, "HSE06": 0.52, "DD-PBE0": 0.19, "HISS": 0.29, "HSE06, relaxed": 0.48}}, "stablest_of_these_charges_at_the_conduction_edge,_before_any_hop": {"r²SCAN": "+1", "HSE06": "+1", "DD-PBE0": "+1", "HISS": "+1", "HSE06, relaxed": "+1"}, "those_methods_agree_on_it": true, "formation_energy_of_this_site's_bare_vacancy,_before_any_settling_elsewhere,_by_charge_eV": {"+2": {"r²SCAN": 3.28, "HSE06": 3.5, "DD-PBE0": 4.21, "HISS": 4.51}, "0": {"r²SCAN": 3.93, "HSE06": 3.71, "DD-PBE0": 3.75, "HISS": 4.18, "HSE06, relaxed": 3.71}}, "energy_of_filling_it_from_½F₂,_with_electrons_at_the_conduction_edge_eV": {"from charge 0 to +1": {"r²SCAN": -4.8, "HSE06": -4.35, "DD-PBE0": -4.05, "HISS": -4.47, "HSE06, relaxed": -4.3}, "from charge +2 to +1": {"r²SCAN": -4.14, "HSE06": -4.14, "DD-PBE0": -4.51, "HISS": -4.8}}, "if_it_parts_into_that_vacancy_and_a_distant_ion": {"added_ions_compared_in_this_cell": 2, "formation_energy_of_the_lowest_at_−1_eV": {"r²SCAN": -3.37, "HSE06": -3.28, "DD-PBE0": -3.64, "HISS": -3.87, "HSE06, relaxed": -3.3}, "its_sum_with_the_neutral_vacancy's_eV": {"r²SCAN": 0.56, "HSE06": 0.44, "DD-PBE0": 0.11, "HISS": 0.3, "HSE06, relaxed": 0.41}, "that_sum_over_the_searched_form_at_−1_eV": {"r²SCAN": 0.05, "HSE06": 0.03, "DD-PBE0": 0.03, "HISS": 0.0, "HSE06, relaxed": 0.04}, "level_(+1/−1)_with_that_sum,_from_the_conduction_edge_eV": {"r²SCAN": 0.71, "HSE06": 0.54, "DD-PBE0": 0.2, "HISS": 0.3, "HSE06, relaxed": 0.5}}, "notes": ["At charge −1, in r²SCAN, the highest filled level lies within 0.55 eV of the conduction edge, so in a larger cell the band may take its electrons.", "In r²SCAN, HSE06, DD-PBE0, HISS and relaxed HSE06 it's a shallow donor here, unless the ion can leave its site behind, and this form at −1 is at most metastable."], "note_on_the_runs": "A run of rough relaxations has up to four, with the time of all and the steps of the longest.", "run_times": ["rough r²SCAN relaxations of a search, in our DFT code, 30 runs (162 atoms): 73 to 1,219 s each on 4 vCPUs (AMD EPYC, Intel Xeon).", "relaxations with a learned potential, and not DFT (162 atoms): 8 s on one shared H100.", "r²SCAN relaxation and single point, in our DFT code, 4 runs (162 atoms): 182 to 240 s each on 8 vCPUs (AMD EPYC).", "single points in HSE06, DD-PBE0, HISS, with the search for lower states, in our DFT code, 2 runs (162 atoms): 65 to 68 s each on one H100.", "HSE06 relaxation and single point, in our DFT code, 2 runs (162 atoms): 22 to 25 s each on one H100.", "r²SCAN force constants by finite differences, in our DFT code, 3 runs (162 atoms): 167 to 192 s each on 8 vCPUs (AMD EPYC).", "the molecule F₂ in each method, with its modes, in our DFT code (2 atoms): 148 s on 8 vCPUs (AMD EPYC).", "the molecule O₂ in each method, in our DFT code (2 atoms): 46 s on one H200.", "rough r²SCAN relaxations of a search, in our DFT code (162 atoms): 32 s on 8 vCPUs (AMD EPYC).", "single points in HSE06, DD-PBE0, HISS, with the search for lower states, in our DFT code (162 atoms): 574 s on 16 vCPUs (AMD EPYC).", "HSE06 relaxation and single point, in our DFT code (162 atoms): 355 s on 16 vCPUs (AMD EPYC).", "single points in r²SCAN, HSE06, DD-PBE0, HISS, with the search for lower states, in our DFT code (162 atoms): 3,157 s on 32 vCPUs (Intel Xeon).", "single points in HSE06, with the search for lower states, in our DFT code (162 atoms): 38 s on one H100."]}